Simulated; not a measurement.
{"formula": "MgTiO3", "space_group": "R-3", "property": "the elastic constants, and the bulk, shear and Young's moduli", "method": {"name": "small strains, starting from the crystal as relaxed in PBE+D3", "program": "our DFT code", "run_in": "PBE+D3", "as_run": ["Our DFT code strained the relaxed crystal, in PBE+D3."], "in_general": "The cell is strained slightly along each independent direction, its atoms are relaxed, and the elastic constants are read from the stresses, in the ground state's own method and magnetic order. The moduli are Hill's means for a dense polycrystal at 0 K. They say how a perfect crystal gives at first, and nothing of when it yields or breaks. Our DFT code, VASP or ABINIT gives the forces and stresses, and our own scripts fit the constants to them. Outside our DFT code they also relax the atoms, and they correct VASP's stress for its cutoff."}, "notes": ["Our DFT code strained the relaxed crystal, in PBE+D3."], "values": {"bulk_modulus_in_GPa": 170, "shear_modulus_in_GPa": 89, "Young's_modulus_in_GPa": 227}, "structure": {"cell": {"a": 5.062, "c": 13.88}, "sites": [["Mg", "6c", 0, 0, 0.1451], ["Ti", "6c", 0, 0, 0.3565], ["O", "18f", 0.0176, 0.3713, 0.9198]], "relaxed_in": "PBE+D3", "starting_structure": "a measured one from the Crystallography Open Database"}, "notes_on_the_results": {"notes": ["Elastic constants in GPa (atoms relaxed under strains of about 1%, x along a and y in the plane of a and b): C₁₁ = 325, C₁₂ = 140, C₁₃ = 89.0, C₃₃ = 265, C₄₄ = 80.5, C₁₄ = 14.4, C₁₅ = 5.9.", "A polycrystal, by Hill's mean: bulk modulus 170 GPa, shear modulus 88.7 GPa, Young's modulus 227 GPa, Poisson's ratio 0.28."]}, "run_times": {"this_calculation": ["Our DFT code, PBE+D3 relaxation in a fixed cell for the elastic constants, 4 runs (10 atoms, 6×6×6 k-mesh): from 12 s to 17 s (both of those: 6 steps) on 16 vCPUs (AMD EPYC), summing to 57 s."]}}